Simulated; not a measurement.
{"formula": "Ba3CoON2", "space_group": "P4/mmm", "property": "magnetic ground state among collinear orders", "method": {"name": "r²SCAN", "program": "dft", "known_error": "On insulators without a U in our tests, it told rightly whether a magnet has a net moment or is an antiferromagnet in 124 of 135, missed measured ordered moments by 0.4 μB on average, and gave an order to 9 of 22 that really have none. Its competing phases and elements may have used any of our builds. Put on one zero, their energies agreed within 0.13 meV per atom in nine of ten, but about one magnetic run in fifty ended in another state."}, "notes": ["The moments are spins alone, and a site's is that within a sphere whose radius is about 0.4 of its atom's shortest bond."], "caution": "Some of these results are doubtful; see the notes after them.", "values": {"magnetic_order": "antiferromagnetic", "kind_of_order_is_decided_in_this_method": true, "net_moment_μB_per_formula_unit": 0.0, "site_moments_μB": {"Co": [2.02, -2.02], "N": [0.22, -0.22]}, "list_of_orders_from_another_structure_or_filling": [{"order": "spins opposed in 1/4 of the Co–Co pairs at 4.06 Å and all at 9.24 Å", "energy_meV_per_magnetic_atom": -9.7}, {"order": "spins opposed in none of the Co–Co pairs at 4.06 Å and all at 9.24 Å", "energy_meV_per_magnetic_atom": -2.1}, {"order": "spins opposed in none of the Co–Co pairs at 4.06 Å and half at 9.24 Å", "energy_meV_per_magnetic_atom": -1.0}, {"order": "parallel spins", "energy_meV_per_magnetic_atom": 0}, {"order": "an order that has the ground state's share of opposed spins among its nearest pairs (spins opposed in half of the Co–Co pairs at 4.06 Å and all at 9.24 Å)", "energy_meV_per_magnetic_atom": 60}, {"order": "spins opposed in all of the Co–Co pairs at 4.06 Å and all at 9.24 Å", "energy_meV_per_magnetic_atom": 78}]}, "structure": {"cell": {"a": 4.059, "c": 9.258}, "sites": [["Ba", "1a", 0, 0, 0], ["Ba", "2h", 0.5, 0.5, 0.2883], ["Co", "1b", 0, 0, 0.5], ["O", "1c", 0.5, 0.5, 0], ["N", "2g", 0, 0, 0.309]], "relaxed_in": "r²SCAN", "starting_structure": "a calculated one, made by putting other elements into a structure from the Materials Project or the Crystallography Open Database and relaxing it with the learned potential PET-OMat"}, "ground_state": {"method": "r²SCAN", "program": "dft", "energy_above_hull_meV_per_atom": 23}, "notes_on_the_results": {"notes": ["By their coarse meshes of k-points, the list's energies can be several meV off.", "The runs in the list of orders may have had another structure, spin state or filling of the orbitals than the ground state, so their energies needn't measure the coupling of its spins.", "Spins are opposed in half of the Co–Co pairs at 4.06 Å and in all at 5.74 Å. The spins form alternating (101) layers, 3.7 Å apart.", "This is the lowest state found from nine collinear starts and from another calculation's result. The list's distances and energies, per Co, are from rougher runs with fewer k-points, on the structure relaxed from parallel spins. With the two compared states relaxed and with the full k-points, this state lies 18.3 meV per Co below parallel spins. The two may differ in their structure, moments or orbitals as well as their order, so that needn't be a coupling of the spins, and the lead may be smaller. The list leaves out further states. In the list, the states at −2.1, −1.0 and 0 are metals.", "Without a U, the gap in r²SCAN of a compound with moments on an open d shell can be several times too narrow.", "The search for the ground state also went on from the structure and moments of another calculation of this crystal, which had ended lower than its usual starts, and whose times aren't counted here."]}}